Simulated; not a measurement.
{"formula": "Y4SiPS2", "space_group": "P2/m", "property": "relaxed structure and formation energy", "method": {"name": "r²SCAN", "program": "dft", "known_error": "On compounds other than oxides and halides in our tests, it missed measured formation enthalpies by 0.06 eV per atom and volumes by 1.6% on average. Its competing phases and elements may have used any of our builds. Put on one zero, their energies agreed within 0.13 meV per atom in nine of ten, but about one magnetic run in fifty ended in another state."}, "notes": ["A learned potential took the relaxation's first steps, and DFT finished it. No distortion of lower symmetry was looked for, except any that an order of spins or orbitals brings, so the crystal may be unstable against one.", "The hull is built from a list of measured and predicted phases of these elements, in the same method. Most of those were relaxed by a learned potential and then loosely by DFT, which in a few left the potential's cell as it was.", "In our tests the cohesive energies of 22 transition metals missed by 0.4 eV per atom on average, and a compound carries its elements' errors in proportion.", "The states at the Fermi level are averaged over about 0.1 eV.", "A label such as Y1 counts that element's sites, in the structure's order.", "Our list of phases has no other structure of this formula, so none was compared."], "structure": {"cell": {"a": 6.94, "b": 4.009, "c": 6.945, "beta": 109.49}, "sites": [["Y", "2m", 0.2415, 0, 0.7475], ["Y", "2n", 0.2441, 0.5, 0.2485], ["Si", "1a", 0, 0, 0], ["P", "1f", 0, 0.5, 0.5], ["S", "1e", 0.5, 0.5, 0], ["S", "1g", 0.5, 0, 0.5]], "relaxed_in": "r²SCAN", "before_relaxation": {"source": "a calculated one from the Alexandria database", "space_group": "P2/m", "cell": {"a": 6.943, "b": 4.007, "c": 6.946, "beta": 109.42}, "sites": [["Y", "2m", 0.242, 0, 0.7471], ["Y", "2n", 0.2448, 0.5, 0.2489], ["Si", "1a", 0, 0, 0], ["P", "1f", 0, 0.5, 0.5], ["S", "1e", 0.5, 0.5, 0], ["S", "1g", 0.5, 0, 0.5]]}}, "values": {"formation_energy_eV_per_atom": -1.879, "energy_above_hull_meV_per_atom": 15, "cohesive_energy_eV_per_atom": 5.68, "band_gap_eV": 0.0, "states_at_fermi_level_per_eV_per_atom": 0.21, "unenhanced_sommerfeld_coefficient_mJ_per_K2_per_mol_of_atoms": 0.5, "density_g_per_cm3": 4.36, "volume_Å3_per_atom": 22.77, "magnetic_order": "none", "dimensions_of_bonding": 3, "is_polar": false, "nearest_neighbours_Å": {"Y–P": 2.8, "Y–Si": 2.8, "Y–S": 2.86}, "neighbours": {"Y1": "1 Si at 2.80 Å, 2 P at 2.80 Å and 3 S at 2.87 Å", "Y2": "1 P at 2.81 Å, 2 Si at 2.81 Å and 3 S at 2.86 Å [YPS₃, with angles of 89, 90 and 179°]", "Si": "6 Y (2 at 2.80 and 4 at 2.81 Å) [octahedron]", "P": "6 Y (4 at 2.80 and 2 at 2.81 Å)", "S1": "6 Y (2 at 2.86 and 4 at 2.87 Å)", "S2": "6 Y (4 at 2.86 and 2 at 2.87 Å)"}, "shortest_distances_of_other_pairs_Å": {"Y–Y": 3.92}, "lowest_mixture_of_other_formulas": [{"formula": "Y3SiS2", "space_group": "Immm", "share_of_atoms": 0.562, "formation_energy_eV_per_atom": -1.88, "structure_is_from": "the Materials Project"}, {"formula": "Y3P2S", "space_group": "Immm", "share_of_atoms": 0.375, "formation_energy_eV_per_atom": -2.08, "structure_is_from": "OQMD"}, {"formula": "YSi", "space_group": "Cmcm", "share_of_atoms": 0.062, "formation_energy_eV_per_atom": -0.9, "structure_is_from": "the Materials Project"}], "energy_above_that_mixture_meV_per_atom": 15}, "notes_on_the_results": {"notes": ["Through its 2 P and 3 S, Y1 shares edges with 8 Y, and corners with 9 Y (Y–P/S–Y 89 to 180°). Through its 1 P and 3 S, Y2 shares edges with 5 Y, and corners with 10 Y (Y–P/S–Y 89 to 180°). That count leaves out Si.", "The formation energy is relative to hcp Y (ferromagnetic in r²SCAN, unlike the real metal; the moments lower that metal by about 40 meV per Y atom), diamond Si, black P (measured enthalpies usually start from red P or else from white P, which lies higher) and orthorhombic S₈.", "No lower state came from starting with parallel spins."]}, "run_times": {"relaxation_and_ground_state": ["The learned potential PET-MAD, first guess at the structure, which DFT may not use (8 atoms): 15 s on 4 vCPUs (AMD EPYC).", "r²SCAN single point, 4 runs (8 atoms): from 9 s (168 k-points, light settings) to 17 s (168 k-points, spin-polarised, light settings) on 4 vCPUs (AMD EPYC), summing to 56 s.", "r²SCAN single point (8 atoms, 432 k-points): 8 s on 16 vCPUs (AMD EPYC).", "r²SCAN relaxation (8 atoms, 224 k-points, 5 steps): 10 s on 16 vCPUs (AMD EPYC).", "r²SCAN single point with band energies (8 atoms, 250 k-points, bands at 298 k-points): 9 s on 16 vCPUs (AMD EPYC).", "Together these used 12 vCPU-minutes."]}}